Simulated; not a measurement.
{"formula": "LaNi5Ge2", "space_group": "Immm", "property": "orbital make-up of the electronic states", "method": {"name": "r²SCAN, with Löwdin's projections of the states", "program": "our DFT code", "known_error": "In our tests on 61 crystals, our DFT code and VASP agreed within 0.05 eV on a centre and 1 point on a share nine times in ten, but another choice of orbitals often changes a share by 10 to 60% of itself, and typically moves a centre by 0.1 eV, or by 0.3 for an early metal's d and 0.7 for a metal's p."}, "notes": ["Our DFT code projects the states on free atoms' orbitals, made orthogonal by Löwdin's method, and our own script averages over energy, so counts and shares are approximate.", "A shell's centre is the mean energy of the middle 80% of its filled states, over all its element's atoms, and its marks are the means around their 10% and 90% points. Its count includes its share of the bonds, so a formally empty shell has one too.", "Energies are from the Fermi level, and states are counted down to −12 eV, or −17 for La 5d, Ge 4s and Ge 4p. A shell may have gaps between its marks, so its centre is a mean and needn't be a level. Weight in a distant band can pull a mark far out, and the centre too.", "Densities of states are of both spins, and are converged to about 5%, except beside narrow peaks and in dips. Those at the Fermi level are averaged over about 0.1 eV, so beside a steep edge they take in its tail.", "The rest of the states lies in shells that aren't named, such as most elements' outer s, or in no orbital, as between the atoms. Most metals' empty p shells aren't projected on, so their neighbours' counts and shares take in part of that weight.", "The d shell of La is wide enough to take in part of the neighbours' states, so its weight in the filled states and at the Fermi level can be too high.", "The f shell of La is empty in the free atom, so its count is mixed in from other states, and its weight in the filled states and at the Fermi level depends much on the projection."], "values": {"filled_shells": {"La 5d": {"electrons_per_atom": 2.4, "centre_eV": -2.76, "lower_mark_eV": -7.5, "upper_mark_eV": -0.5}, "La 4f": {"electrons_per_atom": 0.2, "centre_eV": -1.93, "lower_mark_eV": -4.6, "upper_mark_eV": -0.4}, "Ni 3d": {"electrons_per_atom": 8.9, "centre_eV": -1.98, "lower_mark_eV": -3.5, "upper_mark_eV": -0.9}, "Ge 4s": {"electrons_per_atom": 1.4, "centre_eV": -9.54, "lower_mark_eV": -10.8, "upper_mark_eV": -4.6}, "Ge 4p": {"electrons_per_atom": 3.1, "centre_eV": -3.93, "lower_mark_eV": -6.1, "upper_mark_eV": -1.2}}, "states_at_the_fermi_level_per_eV_per_atom": 0.62, "mean_states_per_eV_per_atom_in_ranges_from_the_fermi_level": {"−1.5 to 0 eV": 1.4, "−0.3 to 0 eV": 0.54, "0 to 0.3 eV": 0.72, "0 to 1.5 eV": 0.55}, "shares_at_the_fermi_level_percent": {"Ni 3d": 67, "Ge 4p": 15, "La 5d": 7, "La 4f": 1, "Ge 4s": 1, "the rest": 9}, "states_at_the_fermi_level_per_eV_per_atom_of_its_element": {"La 5d": 0.36, "La 4f": 0.051, "Ni 3d": 0.67, "Ge 4s": 0.017, "Ge 4p": 0.38}}, "structure": {"cell": {"a": 3.76, "b": 6.608, "c": 9.361}, "sites": [["La", "2a", 0, 0, 0], ["Ni", "2d", 0.5, 0, 0.5], ["Ni", "8l", 0, 0.184, 0.3574], ["Ge", "4j", 0.5, 0, 0.2569]], "relaxed_in": "r²SCAN", "starting_structure": "a calculated one from the Alexandria database"}, "ground_state": {"method": "r²SCAN", "program": "our DFT code", "energy_above_hull_meV_per_atom": 70, "magnetic_order": "none"}, "notes_on_the_results": {"notes": ["Within 1.5 eV of the Fermi level the density of states, per eV and atom and averaged over about 0.1 eV, is highest (2.94) at the lower end of that range. Within 1.5 eV of the Fermi level it is lowest (0.38) at the upper end of that range."]}, "run_times": {"this_property": ["Our DFT code, r²SCAN single point with density of states (8 atoms, 11×11×11 k-mesh, 20×20×20 k-mesh for the density of states): 54 s on 16 vCPUs (AMD EPYC)."]}}